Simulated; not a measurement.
{"material": "amorphous Al₂Ti₂O₇ on 4H-SiC", "family": "amorphous insulators on GaN and silicon carbide", "design": {"channel": "4H-SiC", "host": "Ti", "guest": "Al", "share": 0.5, "nitrogen": 0}, "what": "one periodic stack of amorphous Al₂Ti₂O₇ and 4H-SiC(0001), with two interfaces", "formula": "Al20Ti20C120H24O82Si120", "method": "Quenched from the melt with the learned potential PET-MAD, and partly relaxed in r²SCAN with the channel's inner planes held. The barriers use this stack's line-up, HSE06 edges for the channel, and dielectric-dependent PBE0 edges for the vibrating glass. The channel is two mirrored halves, whose backs are capped with hydrogen and face each other across a gap.", "check_against_measurements": {"summary": "Barriers for holes were compared with 18 photoemission values from three groups, mostly of simple oxides on GaN. A change of insulator within one group's values was 0.63 eV off, against 1.03 eV for predicting no change, but among the metal oxides alone it was hardly better than predicting no change. Barriers for electrons failed the same check (1.6 eV off, no better than no change), and oxynitrides, the interface's own dipole and the other properties are unchecked.", "properties": {"barrier for holes": {"bar": "missed, with an error in a change of 0.63 eV, where 0.5 was allowed and predicting no change gives 1.03", "least_change_taken_as_resolved": "0.65 eV"}}, "failed": {"barrier for electrons": "an error in a change of 1.63 eV, against a bar of 0.50 and 1.60 for predicting no change"}}, "known_limit": "Against 12 measured cases on GaN and SiC, ten of this method's conduction edges were within about 0.8 eV, as often high as low. MgO's was about 3 eV too low, and that of an oxide of Al and Ti 1.5 eV too high. So a change in the barrier for electrons between insulators was no better than predicting none.", "caveats": ["By our own rule, a cell is partly crystallised if its cations' strongest Bragg peak is over half a perfect crystal's. Glassy ones have 0.15 to 0.4 of it, and some lie between.", "The hybrid's gaps of these glasses can miss those of real films by about 2 eV either way. Silica's is 9.9 eV against a measured 8.9 (Afanas'ev and Stesmans, 2000), and MgO's barriers on GaN are 2.3 eV for holes and 0.1 for electrons, against a measured 1.2 and 2.8 (Supardan and colleagues, 2019)."], "why_null": "On GaN, this method put the conduction edge about 3 eV too low for MgO, and 1.5 eV too high for an oxide of Al and Ti, so it gives no barrier for electrons for insulators like those.", "against_photoemission": "This very pair wasn't compared. In the check's Al₂O₃ on 4H-SiC, the insulator's conduction edge over the channel's valence edge is 0.82 eV below one group's measured value, and the barrier for holes is 0.71 eV above one group's measured value. In the check's Al₂Hf₂O₇ on 4H-SiC, the insulator's conduction edge over the channel's valence edge is 0.24 eV below one group's measured value, and the barrier for holes is 1.01 eV above one group's measured value. This design may miss by another amount.", "quench_ps": 13.8, "partly_crystallised": false, "strongest_bragg_peak_of_the_cations": 0.444, "barriers_ev": {"electrons": null, "holes": 2.668}, "r2scan_gap_at_one_k_point_ev": 1.099, "largest_force_left_ev_angstrom": 0.082, "structure_from_learned_potential": {"lattice_angstrom": [[9.228, 5.328, 0.0], [-9.228, 5.328, 0.0], [0.0, 0.0, 44.648]], "sites_fractional": [["Si", 0.9907, 0.4981, 0.6144], ["Si", 0.1601, 0.8356, 0.6128], ["Si", 0.9931, 0.9985, 0.6143], ["Si", 0.1665, 0.343, 0.6169], ["Si", 0.3296, 0.6683, 0.6142], ["Si", 0.3316, 0.1698, 0.6135], ["Si", 0.5007, 0.5037, 0.6143], ["Si", 0.6599, 0.8365, 0.6136], ["Si", 0.4898, 0.9971, 0.6137], ["Si", 0.6607, 0.334, 0.6132], ["Si", 0.831, 0.6675, 0.6115], ["Si", 0.8283, 0.1629, 0.6159], ["C", 0.1616, 0.6666, 0.6006], ["C", 0.3282, 0.0021, 0.599], ["C", 0.1623, 0.17, 0.6023], ["C", 0.3328, 0.5028, 0.6005], ["C", 0.4947, 0.8341, 0.5993], ["C", 0.4963, 0.3357, 0.5993], ["C", 0.664, 0.6706, 0.6], ["C", 0.8289, 0.9994, 0.5996], ["C", 0.6617, 0.1657, 0.6012], ["C", 0.8269, 0.4989, 0.5984], ["C", 0.9955, 0.8353, 0.5985], ["C", 0.9963, 0.3326, 0.6014], ["Si", 0.1658, 0.6664, 0.5579], ["Si", 0.3327, 0.0004, 0.5572], ["Si", 0.1656, 0.1676, 0.5584], ["Si", 0.333, 0.5002, 0.5579], ["Si", 0.4991, 0.8334, 0.5573], ["Si", 0.4994, 0.3339, 0.5573], ["Si", 0.6659, 0.6674, 0.5574], ["Si", 0.8326, 0.9998, 0.5576], ["Si", 0.6661, 0.1664, 0.5581], ["Si", 0.8323, 0.4994, 0.5569], ["Si", 0.9994, 0.8339, 0.5568], ["Si", 0.9995, 0.3329, 0.5584], ["C", 0.1667, 0.5, 0.5434], ["C", 0.3333, 0.8333, 0.5434], ["C", 0.1667, 1.0, 0.5434], ["C", 0.3333, 0.3333, 0.5434], ["C", 0.5, 0.6667, 0.5434], ["C", 0.5, 0.1667, 0.5434], ["C", 0.6667, 0.5, 0.5434], ["C", 0.8333, 0.8333, 0.5434], ["C", 0.6667, 1.0, 0.5434], ["C", 0.8333, 0.3333, 0.5434], ["C", 0.0, 0.6667, 0.5434], ["C", 0.0, 0.1667, 0.5434], ["Si", 0.1667, 0.5, 0.501], ["Si", 0.3333, 0.8333, 0.501], ["Si", 0.1667, 1.0, 0.501], ["Si", 0.3333, 0.3333, 0.501], ["Si", 0.5, 0.6667, 0.501], ["Si", 0.5, 0.1667, 0.501], ["Si", 0.6667, 0.5, 0.501], ["Si", 0.8333, 0.8333, 0.501], ["Si", 0.6667, 1.0, 0.501], ["Si", 0.8333, 0.3333, 0.501], ["Si", 0.0, 0.6667, 0.501], ["Si", 0.0, 0.1667, 0.501], ["C", 0.1667, 0.6667, 0.4869], ["C", 0.3333, 0.0, 0.4869], ["C", 0.1667, 0.1667, 0.4869], ["C", 0.3333, 0.5, 0.4869], ["C", 0.5, 0.8333, 0.4869], ["C", 0.5, 0.3333, 0.4869], ["C", 0.6667, 0.6667, 0.4869], ["C", 0.8333, 0.0, 0.4869], ["C", 0.6667, 0.1667, 0.4869], ["C", 0.8333, 0.5, 0.4869], ["C", 0.0, 0.8333, 0.4869], ["C", 0.0, 0.3333, 0.4869], ["Si", 0.1667, 0.6667, 0.4446], ["Si", 0.3333, 0.0, 0.4446], ["Si", 0.1667, 0.1667, 0.4446], ["Si", 0.3333, 0.5, 0.4446], ["Si", 0.5, 0.8333, 0.4446], ["Si", 0.5, 0.3333, 0.4446], ["Si", 0.6667, 0.6667, 0.4446], ["Si", 0.8333, 0.0, 0.4446], ["Si", 0.6667, 0.1667, 0.4446], ["Si", 0.8333, 0.5, 0.4446], ["Si", 0.0, 0.8333, 0.4446], ["Si", 0.0, 0.3333, 0.4446], ["C", 1.0, 0.5, 0.4306], ["C", 0.1667, 0.8333, 0.4306], ["C", 0.0, 0.0, 0.4306], ["C", 0.1667, 0.3333, 0.4306], ["C", 0.3333, 0.6667, 0.4306], ["C", 0.3333, 0.1667, 0.4306], ["C", 0.5, 0.5, 0.4306], ["C", 0.6667, 0.8333, 0.4306], ["C", 0.5, 1.0, 0.4306], ["C", 0.6667, 0.3333, 0.4306], ["C", 0.8333, 0.6667, 0.4306], ["C", 0.8333, 0.1667, 0.4306], ["Si", 1.0, 0.5, 0.3882], ["Si", 0.1667, 0.8333, 0.3882], ["Si", 0.0, 0.0, 0.3882], ["Si", 0.1667, 0.3333, 0.3882], ["Si", 0.3333, 0.6667, 0.3882], ["Si", 0.3333, 0.1667, 0.3882], ["Si", 0.5, 0.5, 0.3882], ["Si", 0.6667, 0.8333, 0.3882], ["Si", 0.5, 1.0, 0.3882], ["Si", 0.6667, 0.3333, 0.3882], ["Si", 0.8333, 0.6667, 0.3882], ["Si", 0.8333, 0.1667, 0.3882], ["C", 0.1667, 0.6667, 0.3741], ["C", 0.3333, 0.0, 0.3741], ["C", 0.1667, 0.1667, 0.3741], ["C", 0.3333, 0.5, 0.3741], ["C", 0.5, 0.8333, 0.3741], ["C", 0.5, 0.3333, 0.3741], ["C", 0.6667, 0.6667, 0.3741], ["C", 0.8333, 0.0, 0.3741], ["C", 0.6667, 0.1667, 0.3741], ["C", 0.8333, 0.5, 0.3741], ["C", 0.0, 0.8333, 0.3741], ["C", 0.0, 0.3333, 0.3741], ["H", 0.1667, 0.6667, 0.3501], ["H", 0.3333, 0.0, 0.3501], ["H", 0.1667, 0.1667, 0.3501], ["H", 0.3333, 0.5, 0.3501], ["H", 0.5, 0.8333, 0.3501], ["H", 0.5, 0.3333, 0.3501], ["H", 0.6667, 0.6667, 0.3501], ["H", 0.8333, 0.0, 0.3501], ["H", 0.6667, 0.1667, 0.3501], ["H", 0.8333, 0.5, 0.3501], ["H", 0.0, 0.8333, 0.3501], ["H", 0.0, 0.3333, 0.3501], ["Si", 0.0014, 0.5024, 0.9986], ["Si", 0.1694, 0.8402, 0.9991], ["Si", 0.0039, 0.0058, 0.0], ["Si", 0.1698, 0.3403, 0.9996], ["Si", 0.341, 0.6702, 1.0], ["Si", 0.3387, 0.1724, 0.9998], ["Si", 0.5007, 0.5017, 0.9994], ["Si", 0.6739, 0.84, 0.0001], ["Si", 0.4995, 0.9974, 0.9984], ["Si", 0.6673, 0.3387, 0.9986], ["Si", 0.8372, 0.6687, 0.9998], ["Si", 0.8387, 0.17, 0.9992], ["C", 0.1702, 0.6704, 0.0121], ["C", 0.3371, 0.0044, 0.0139], ["C", 0.1706, 0.1723, 0.0137], ["C", 0.336, 0.5027, 0.0146], ["C", 0.505, 0.8358, 0.0146], ["C", 0.5028, 0.3373, 0.0141], ["C", 0.669, 0.6693, 0.013], ["C", 0.838, 0.0044, 0.0144], ["C", 0.6684, 0.1694, 0.0118], ["C", 0.8356, 0.5013, 0.0138], ["C", 0.0016, 0.8372, 0.0142], ["C", 0.0024, 0.3374, 0.0138], ["Si", 0.1671, 0.6673, 0.0555], ["Si", 0.3341, 0.0007, 0.056], ["Si", 0.1674, 0.1677, 0.0561], ["Si", 0.3338, 0.5003, 0.0564], ["Si", 0.5008, 0.8337, 0.0564], ["Si", 0.5004, 0.3338, 0.0563], ["Si", 0.6668, 0.6671, 0.0559], ["Si", 0.8341, 0.0007, 0.0564], ["Si", 0.6668, 0.1672, 0.0553], ["Si", 0.8337, 0.4998, 0.056], ["Si", 0.0002, 0.834, 0.0562], ["Si", 0.0003, 0.3341, 0.0561], ["C", 0.1667, 0.5, 0.0704], ["C", 0.3333, 0.8333, 0.0704], ["C", 0.1667, 1.0, 0.0704], ["C", 0.3333, 0.3333, 0.0704], ["C", 0.5, 0.6667, 0.0704], ["C", 0.5, 0.1667, 0.0704], ["C", 0.6667, 0.5, 0.0704], ["C", 0.8333, 0.8333, 0.0704], ["C", 0.6667, 1.0, 0.0704], ["C", 0.8333, 0.3333, 0.0704], ["C", 0.0, 0.6667, 0.0704], ["C", 0.0, 0.1667, 0.0704], ["Si", 0.1667, 0.5, 0.1128], ["Si", 0.3333, 0.8333, 0.1128], ["Si", 0.1667, 1.0, 0.1128], ["Si", 0.3333, 0.3333, 0.1128], ["Si", 0.5, 0.6667, 0.1128], ["Si", 0.5, 0.1667, 0.1128], ["Si", 0.6667, 0.5, 0.1128], ["Si", 0.8333, 0.8333, 0.1128], ["Si", 0.6667, 1.0, 0.1128], ["Si", 0.8333, 0.3333, 0.1128], ["Si", 0.0, 0.6667, 0.1128], ["Si", 0.0, 0.1667, 0.1128], ["C", 0.1667, 0.6667, 0.1269], ["C", 0.3333, 0.0, 0.1269], ["C", 0.1667, 0.1667, 0.1269], ["C", 0.3333, 0.5, 0.1269], ["C", 0.5, 0.8333, 0.1269], ["C", 0.5, 0.3333, 0.1269], ["C", 0.6667, 0.6667, 0.1269], ["C", 0.8333, 0.0, 0.1269], ["C", 0.6667, 0.1667, 0.1269], ["C", 0.8333, 0.5, 0.1269], ["C", 0.0, 0.8333, 0.1269], ["C", 0.0, 0.3333, 0.1269], ["Si", 0.1667, 0.6667, 0.1692], ["Si", 0.3333, 0.0, 0.1692], ["Si", 0.1667, 0.1667, 0.1692], ["Si", 0.3333, 0.5, 0.1692], ["Si", 0.5, 0.8333, 0.1692], ["Si", 0.5, 0.3333, 0.1692], ["Si", 0.6667, 0.6667, 0.1692], ["Si", 0.8333, 0.0, 0.1692], ["Si", 0.6667, 0.1667, 0.1692], ["Si", 0.8333, 0.5, 0.1692], ["Si", 0.0, 0.8333, 0.1692], ["Si", 0.0, 0.3333, 0.1692], ["C", 1.0, 0.5, 0.1832], ["C", 0.1667, 0.8333, 0.1832], ["C", 0.0, 0.0, 0.1832], ["C", 0.1667, 0.3333, 0.1832], ["C", 0.3333, 0.6667, 0.1832], ["C", 0.3333, 0.1667, 0.1832], ["C", 0.5, 0.5, 0.1832], ["C", 0.6667, 0.8333, 0.1832], ["C", 0.5, 1.0, 0.1832], ["C", 0.6667, 0.3333, 0.1832], ["C", 0.8333, 0.6667, 0.1832], ["C", 0.8333, 0.1667, 0.1832], ["Si", 1.0, 0.5, 0.2256], ["Si", 0.1667, 0.8333, 0.2256], ["Si", 0.0, 0.0, 0.2256], ["Si", 0.1667, 0.3333, 0.2256], ["Si", 0.3333, 0.6667, 0.2256], ["Si", 0.3333, 0.1667, 0.2256], ["Si", 0.5, 0.5, 0.2256], ["Si", 0.6667, 0.8333, 0.2256], ["Si", 0.5, 1.0, 0.2256], ["Si", 0.6667, 0.3333, 0.2256], ["Si", 0.8333, 0.6667, 0.2256], ["Si", 0.8333, 0.1667, 0.2256], ["C", 0.1667, 0.6667, 0.2397], ["C", 0.3333, 0.0, 0.2397], ["C", 0.1667, 0.1667, 0.2397], ["C", 0.3333, 0.5, 0.2397], ["C", 0.5, 0.8333, 0.2397], ["C", 0.5, 0.3333, 0.2397], ["C", 0.6667, 0.6667, 0.2397], ["C", 0.8333, 0.0, 0.2397], ["C", 0.6667, 0.1667, 0.2397], ["C", 0.8333, 0.5, 0.2397], ["C", 0.0, 0.8333, 0.2397], ["C", 0.0, 0.3333, 0.2397], ["H", 0.1667, 0.6667, 0.2637], ["H", 0.3333, 0.0, 0.2637], ["H", 0.1667, 0.1667, 0.2637], ["H", 0.3333, 0.5, 0.2637], ["H", 0.5, 0.8333, 0.2637], ["H", 0.5, 0.3333, 0.2637], ["H", 0.6667, 0.6667, 0.2637], ["H", 0.8333, 0.0, 0.2637], ["H", 0.6667, 0.1667, 0.2637], ["H", 0.8333, 0.5, 0.2637], ["H", 0.0, 0.8333, 0.2637], ["H", 0.0, 0.3333, 0.2637], ["Al", 0.5242, 0.8411, 0.9438], ["Ti", 0.8737, 0.5595, 0.9335], ["O", 0.8538, 0.7345, 0.8642], ["O", 0.9468, 0.6545, 0.6959], ["Al", 0.1745, 0.0163, 0.9479], ["Ti", 0.1386, 0.7372, 0.7165], ["O", 0.1738, 0.8941, 0.8621], ["O", 0.1131, 0.1241, 0.7388], ["O", 0.3882, 0.3949, 0.913], ["Ti", 0.4671, 0.9723, 0.7343], ["O", 0.8668, 0.357, 0.8049], ["Ti", 0.5268, 0.3485, 0.9311], ["O", 0.7171, 0.446, 0.8467], ["O", 0.9919, 0.4943, 0.9615], ["O", 0.0463, 0.039, 0.8602], ["O", 0.9733, 0.8456, 0.7552], ["O", 0.6514, 0.8863, 0.8524], ["O", 0.3688, 0.6702, 0.9634], ["Ti", 0.3457, 0.4768, 0.8778], ["O", 0.1666, 0.4897, 0.8057], ["Al", 0.8844, 0.5081, 0.8257], ["O", 0.5285, 0.5501, 0.8656], ["O", 0.9231, 0.1831, 0.9111], ["O", 0.1349, 0.9168, 0.6989], ["O", 0.9483, 0.1653, 0.825], ["O", 0.3766, 0.3651, 0.6993], ["O", 0.0615, 0.6155, 0.8393], ["O", 0.341, 0.8577, 0.6993], ["O", 0.9707, 0.9776, 0.6515], ["Al", 0.7002, 0.5713, 0.8729], ["O", 0.1853, 0.3802, 0.6533], ["O", 0.1729, 0.2806, 0.7897], ["O", 0.9621, 0.4902, 0.6497], ["O", 0.4179, 0.4656, 0.7619], ["O", 0.6707, 0.5045, 0.6943], ["Al", 0.2475, 0.6518, 0.8268], ["O", 0.6544, 0.3534, 0.962], ["O", 0.4094, 0.1733, 0.8527], ["O", 0.6596, 0.9866, 0.9168], ["O", 0.1927, 0.4629, 0.9118], ["Ti", 0.0177, 0.3526, 0.9317], ["O", 0.2705, 0.8186, 0.8122], ["O", 0.8022, 0.8158, 0.6904], ["Al", 0.0004, 0.2027, 0.734], ["O", 0.686, 0.8623, 0.9631], ["O", 0.4544, 0.1564, 0.6974], ["Ti", 0.8198, 0.7161, 0.7766], ["O", 0.0066, 0.5999, 0.7452], ["O", 0.4766, 0.7029, 0.914], ["O", 0.8064, 0.3608, 0.7034], ["O", 0.5329, 0.202, 0.9089], ["Ti", 0.503, 0.8105, 0.879], ["Al", 0.9712, 0.823, 0.6738], ["Al", 0.551, 0.3042, 0.8321], ["O", 0.1674, 0.8629, 0.9635], ["O", 0.8187, 0.1323, 0.6516], ["Al", 0.7343, 0.1673, 0.7082], ["O", 0.6701, 0.0313, 0.8025], ["O", 0.3522, 0.1778, 0.6503], ["O", 0.52, 0.5067, 0.6512], ["O", 0.4573, 0.9697, 0.6499], ["Ti", 0.7232, 0.1812, 0.903], ["O", 0.4831, 0.489, 0.9628], ["O", 0.3366, 0.6472, 0.8613], ["Al", 0.7294, 0.1996, 0.7818], ["O", 0.0149, 0.0189, 0.9629], ["O", 0.2013, 0.0248, 0.9096], ["Ti", 0.3154, 0.0058, 0.6768], ["O", 0.4759, 0.3959, 0.8107], ["O", 0.3339, 0.1724, 0.9627], ["O", 0.175, 0.5985, 0.6999], ["O", 0.4297, 0.9304, 0.8824], ["O", 0.5991, 0.9856, 0.6997], ["O", 0.496, 0.862, 0.7578], ["Ti", 0.3463, 0.0429, 0.8829], ["Al", 0.6313, 0.6502, 0.6812], ["O", 0.8393, 0.6645, 0.6484], ["Ti", 0.1195, 0.1527, 0.8308], ["Al", 0.4782, 0.8324, 0.6747], ["Ti", 0.1587, 0.9998, 0.7611], ["O", 0.4743, 0.6643, 0.6939], ["O", 0.1765, 0.3664, 0.9629], ["Al", 0.7611, 0.0627, 0.8383], ["O", 0.7083, 0.7888, 0.7855], ["O", 0.8725, 0.1166, 0.7061], ["Al", 0.0153, 0.3164, 0.7976], ["O", 0.5963, 0.2566, 0.7962], ["O", 0.1472, 0.8546, 0.6488], ["Ti", 0.5243, 0.3578, 0.7731], ["O", 0.711, 0.5195, 0.7581], ["O", 0.4896, 0.9677, 0.9628], ["O", 0.2535, 0.3489, 0.8463], ["O", 0.6441, 0.1546, 0.7446], ["Ti", 0.9881, 0.8698, 0.8889], ["O", 0.1565, 0.3693, 0.7221], ["O", 0.6881, 0.5027, 0.9105], ["Ti", 0.2715, 0.5134, 0.6852], ["Al", 0.8196, 0.4952, 0.6685], ["Ti", 0.3348, 0.4623, 0.801], ["Al", 0.822, 0.9877, 0.6736], ["Ti", 0.2907, 0.3173, 0.7347], ["O", 0.6564, 0.3472, 0.6503], ["Al", 0.5718, 0.8358, 0.7915], ["O", 0.2596, 0.9062, 0.7481], ["O", 0.6468, 0.8425, 0.6513], ["O", 0.1387, 0.0011, 0.803], ["Ti", 0.1148, 0.8135, 0.8263], ["O", 0.3404, 0.6763, 0.6509], ["O", 0.9107, 0.2291, 0.7642], ["Al", 0.5004, 0.3321, 0.676], ["O", 0.4232, 0.6697, 0.8058], ["O", 0.9058, 0.6719, 0.8068], ["O", 0.8841, 0.9097, 0.9129], ["O", 0.8596, 0.1678, 0.9629], ["Al", 0.838, 0.015, 0.9368], ["O", 0.7325, 0.1736, 0.8639], ["O", 0.3713, 0.2049, 0.7554], ["O", 0.9846, 0.7028, 0.9111], ["Al", 0.343, 0.5069, 0.9408], ["O", 0.8425, 0.659, 0.9637], ["O", 0.8606, 0.3767, 0.9145], ["Ti", 0.8357, 0.5175, 0.7266]]}, "structure_after_r2scan": {"lattice_angstrom": [[9.228, 5.328, 0.0], [-9.228, 5.328, 0.0], [0.0, 0.0, 44.648]], "sites_fractional": [["Si", 0.991, 0.4953, 0.6145], ["Si", 0.1605, 0.8334, 0.6129], ["Si", 0.994, 0.9964, 0.6142], ["Si", 0.1671, 0.3395, 0.6164], ["Si", 0.3301, 0.665, 0.6141], ["Si", 0.3318, 0.1667, 0.6134], ["Si", 0.5009, 0.5006, 0.614], ["Si", 0.6609, 0.8337, 0.6134], ["Si", 0.4905, 0.9943, 0.6137], ["Si", 0.6611, 0.3314, 0.613], ["Si", 0.8315, 0.6657, 0.6113], ["Si", 0.8286, 0.16, 0.6162], ["C", 0.162, 0.6644, 0.601], ["C", 0.3288, 0.9995, 0.5992], ["C", 0.1629, 0.1674, 0.6023], ["C", 0.3332, 0.5003, 0.6003], ["C", 0.4954, 0.8317, 0.5994], ["C", 0.4964, 0.333, 0.5993], ["C", 0.6643, 0.6681, 0.5999], ["C", 0.8297, 0.9974, 0.5997], ["C", 0.6623, 0.1634, 0.6015], ["C", 0.8276, 0.4972, 0.5985], ["C", 0.9961, 0.8333, 0.5986], ["C", 0.9965, 0.3302, 0.6015], ["Si", 0.1658, 0.666, 0.558], ["Si", 0.3327, 1.0, 0.5572], ["Si", 0.1657, 0.1671, 0.5583], ["Si", 0.3332, 0.4998, 0.5578], ["Si", 0.4992, 0.833, 0.5573], ["Si", 0.4993, 0.3334, 0.5572], ["Si", 0.666, 0.6671, 0.5573], ["Si", 0.8328, 0.9995, 0.5576], ["Si", 0.6662, 0.166, 0.5581], ["Si", 0.8323, 0.4992, 0.5569], ["Si", 0.9993, 0.8336, 0.5569], ["Si", 0.9994, 0.3323, 0.5584], ["C", 0.1667, 0.5, 0.5434], ["C", 0.3333, 0.8333, 0.5434], ["C", 0.1667, 1.0, 0.5434], ["C", 0.3333, 0.3333, 0.5434], ["C", 0.5, 0.6667, 0.5434], ["C", 0.5, 0.1667, 0.5434], ["C", 0.6667, 0.5, 0.5434], ["C", 0.8333, 0.8333, 0.5434], ["C", 0.6667, 1.0, 0.5434], ["C", 0.8333, 0.3333, 0.5434], ["C", 0.0, 0.6667, 0.5434], ["C", 0.0, 0.1667, 0.5434], ["Si", 0.1667, 0.5, 0.501], ["Si", 0.3333, 0.8333, 0.501], ["Si", 0.1667, 1.0, 0.501], ["Si", 0.3333, 0.3333, 0.501], ["Si", 0.5, 0.6667, 0.501], ["Si", 0.5, 0.1667, 0.501], ["Si", 0.6667, 0.5, 0.501], ["Si", 0.8333, 0.8333, 0.501], ["Si", 0.6667, 1.0, 0.501], ["Si", 0.8333, 0.3333, 0.501], ["Si", 0.0, 0.6667, 0.501], ["Si", 0.0, 0.1667, 0.501], ["C", 0.1667, 0.6667, 0.4869], ["C", 0.3333, 0.0, 0.4869], ["C", 0.1667, 0.1667, 0.4869], ["C", 0.3333, 0.5, 0.4869], ["C", 0.5, 0.8333, 0.4869], ["C", 0.5, 0.3333, 0.4869], ["C", 0.6667, 0.6667, 0.4869], ["C", 0.8333, 0.0, 0.4869], ["C", 0.6667, 0.1667, 0.4869], ["C", 0.8333, 0.5, 0.4869], ["C", 0.0, 0.8333, 0.4869], ["C", 0.0, 0.3333, 0.4869], ["Si", 0.1667, 0.6667, 0.4446], ["Si", 0.3333, 0.0, 0.4446], ["Si", 0.1667, 0.1667, 0.4446], ["Si", 0.3333, 0.5, 0.4446], ["Si", 0.5, 0.8333, 0.4446], ["Si", 0.5, 0.3333, 0.4446], ["Si", 0.6667, 0.6667, 0.4446], ["Si", 0.8333, 0.0, 0.4446], ["Si", 0.6667, 0.1667, 0.4446], ["Si", 0.8333, 0.5, 0.4446], ["Si", 0.0, 0.8333, 0.4446], ["Si", 0.0, 0.3333, 0.4446], ["C", 1.0, 0.5, 0.4306], ["C", 0.1667, 0.8333, 0.4306], ["C", 0.0, 0.0, 0.4306], ["C", 0.1667, 0.3333, 0.4306], ["C", 0.3333, 0.6667, 0.4306], ["C", 0.3333, 0.1667, 0.4306], ["C", 0.5, 0.5, 0.4306], ["C", 0.6667, 0.8333, 0.4306], ["C", 0.5, 1.0, 0.4306], ["C", 0.6667, 0.3333, 0.4306], ["C", 0.8333, 0.6667, 0.4306], ["C", 0.8333, 0.1667, 0.4306], ["Si", 1.0, 0.5, 0.3882], ["Si", 0.1667, 0.8333, 0.3882], ["Si", 0.0, 0.0, 0.3882], ["Si", 0.1667, 0.3333, 0.3882], ["Si", 0.3333, 0.6667, 0.3882], ["Si", 0.3333, 0.1667, 0.3882], ["Si", 0.5, 0.5, 0.3882], ["Si", 0.6667, 0.8333, 0.3882], ["Si", 0.5, 1.0, 0.3882], ["Si", 0.6667, 0.3333, 0.3882], ["Si", 0.8333, 0.6667, 0.3882], ["Si", 0.8333, 0.1667, 0.3882], ["C", 0.1667, 0.6667, 0.3741], ["C", 0.3333, 0.0, 0.3741], ["C", 0.1667, 0.1667, 0.3741], ["C", 0.3333, 0.5, 0.3741], ["C", 0.5, 0.8333, 0.3741], ["C", 0.5, 0.3333, 0.3741], ["C", 0.6667, 0.6667, 0.3741], ["C", 0.8333, 0.0, 0.3741], ["C", 0.6667, 0.1667, 0.3741], ["C", 0.8333, 0.5, 0.3741], ["C", 0.0, 0.8333, 0.3741], ["C", 0.0, 0.3333, 0.3741], ["H", 0.1667, 0.6667, 0.3501], ["H", 0.3333, 0.0, 0.3501], ["H", 0.1667, 0.1667, 0.3501], ["H", 0.3333, 0.5, 0.3501], ["H", 0.5, 0.8333, 0.3501], ["H", 0.5, 0.3333, 0.3501], ["H", 0.6667, 0.6667, 0.3501], ["H", 0.8333, 0.0, 0.3501], ["H", 0.6667, 0.1667, 0.3501], ["H", 0.8333, 0.5, 0.3501], ["H", 0.0, 0.8333, 0.3501], ["H", 0.0, 0.3333, 0.3501], ["Si", 0.0009, 0.499, 0.999], ["Si", 0.1699, 0.837, 0.9994], ["Si", 0.0039, 0.002, 0.0007], ["Si", 0.1702, 0.3377, 0.0005], ["Si", 0.3421, 0.6681, 0.9999], ["Si", 0.3388, 0.169, 0.0002], ["Si", 0.5014, 0.4987, 1.0], ["Si", 0.675, 0.8374, 0.0006], ["Si", 0.5007, 0.9949, 0.9985], ["Si", 0.6678, 0.335, 0.9996], ["Si", 0.8369, 0.6647, 0.9999], ["Si", 0.8412, 0.1681, 0.9995], ["C", 0.1709, 0.6678, 0.0119], ["C", 0.338, 0.0018, 0.0139], ["C", 0.171, 0.1695, 0.0137], ["C", 0.337, 0.5009, 0.0147], ["C", 0.5056, 0.8337, 0.0145], ["C", 0.5028, 0.3342, 0.0143], ["C", 0.6696, 0.6667, 0.013], ["C", 0.8388, 0.0021, 0.0147], ["C", 0.6697, 0.1665, 0.0117], ["C", 0.8357, 0.4986, 0.0142], ["C", 0.0014, 0.8335, 0.0141], ["C", 0.0032, 0.3354, 0.0141], ["Si", 0.1673, 0.6668, 0.0555], ["Si", 0.3344, 0.0003, 0.056], ["Si", 0.1674, 0.1672, 0.0563], ["Si", 0.334, 0.5002, 0.0565], ["Si", 0.5008, 0.8333, 0.0564], ["Si", 0.5002, 0.3332, 0.0564], ["Si", 0.6669, 0.6665, 0.056], ["Si", 0.8342, 0.0003, 0.0566], ["Si", 0.667, 0.1665, 0.0554], ["Si", 0.8337, 0.4994, 0.0562], ["Si", 0.9999, 0.8332, 0.0562], ["Si", 0.0003, 0.3338, 0.0563], ["C", 0.1667, 0.5, 0.0704], ["C", 0.3333, 0.8333, 0.0704], ["C", 0.1667, 1.0, 0.0704], ["C", 0.3333, 0.3333, 0.0704], ["C", 0.5, 0.6667, 0.0704], ["C", 0.5, 0.1667, 0.0704], ["C", 0.6667, 0.5, 0.0704], ["C", 0.8333, 0.8333, 0.0704], ["C", 0.6667, 1.0, 0.0704], ["C", 0.8333, 0.3333, 0.0704], ["C", 0.0, 0.6667, 0.0704], ["C", 0.0, 0.1667, 0.0704], ["Si", 0.1667, 0.5, 0.1128], ["Si", 0.3333, 0.8333, 0.1128], ["Si", 0.1667, 1.0, 0.1128], ["Si", 0.3333, 0.3333, 0.1128], ["Si", 0.5, 0.6667, 0.1128], ["Si", 0.5, 0.1667, 0.1128], ["Si", 0.6667, 0.5, 0.1128], ["Si", 0.8333, 0.8333, 0.1128], ["Si", 0.6667, 1.0, 0.1128], ["Si", 0.8333, 0.3333, 0.1128], ["Si", 0.0, 0.6667, 0.1128], ["Si", 0.0, 0.1667, 0.1128], ["C", 0.1667, 0.6667, 0.1269], ["C", 0.3333, 0.0, 0.1269], ["C", 0.1667, 0.1667, 0.1269], ["C", 0.3333, 0.5, 0.1269], ["C", 0.5, 0.8333, 0.1269], ["C", 0.5, 0.3333, 0.1269], ["C", 0.6667, 0.6667, 0.1269], ["C", 0.8333, 0.0, 0.1269], ["C", 0.6667, 0.1667, 0.1269], ["C", 0.8333, 0.5, 0.1269], ["C", 0.0, 0.8333, 0.1269], ["C", 0.0, 0.3333, 0.1269], ["Si", 0.1667, 0.6667, 0.1692], ["Si", 0.3333, 0.0, 0.1692], ["Si", 0.1667, 0.1667, 0.1692], ["Si", 0.3333, 0.5, 0.1692], ["Si", 0.5, 0.8333, 0.1692], ["Si", 0.5, 0.3333, 0.1692], ["Si", 0.6667, 0.6667, 0.1692], ["Si", 0.8333, 0.0, 0.1692], ["Si", 0.6667, 0.1667, 0.1692], ["Si", 0.8333, 0.5, 0.1692], ["Si", 0.0, 0.8333, 0.1692], ["Si", 0.0, 0.3333, 0.1692], ["C", 1.0, 0.5, 0.1832], ["C", 0.1667, 0.8333, 0.1832], ["C", 0.0, 0.0, 0.1832], ["C", 0.1667, 0.3333, 0.1832], ["C", 0.3333, 0.6667, 0.1832], ["C", 0.3333, 0.1667, 0.1832], ["C", 0.5, 0.5, 0.1832], ["C", 0.6667, 0.8333, 0.1832], ["C", 0.5, 1.0, 0.1832], ["C", 0.6667, 0.3333, 0.1832], ["C", 0.8333, 0.6667, 0.1832], ["C", 0.8333, 0.1667, 0.1832], ["Si", 1.0, 0.5, 0.2256], ["Si", 0.1667, 0.8333, 0.2256], ["Si", 0.0, 0.0, 0.2256], ["Si", 0.1667, 0.3333, 0.2256], ["Si", 0.3333, 0.6667, 0.2256], ["Si", 0.3333, 0.1667, 0.2256], ["Si", 0.5, 0.5, 0.2256], ["Si", 0.6667, 0.8333, 0.2256], ["Si", 0.5, 1.0, 0.2256], ["Si", 0.6667, 0.3333, 0.2256], ["Si", 0.8333, 0.6667, 0.2256], ["Si", 0.8333, 0.1667, 0.2256], ["C", 0.1667, 0.6667, 0.2397], ["C", 0.3333, 0.0, 0.2397], ["C", 0.1667, 0.1667, 0.2397], ["C", 0.3333, 0.5, 0.2397], ["C", 0.5, 0.8333, 0.2397], ["C", 0.5, 0.3333, 0.2397], ["C", 0.6667, 0.6667, 0.2397], ["C", 0.8333, 0.0, 0.2397], ["C", 0.6667, 0.1667, 0.2397], ["C", 0.8333, 0.5, 0.2397], ["C", 0.0, 0.8333, 0.2397], ["C", 0.0, 0.3333, 0.2397], ["H", 0.1667, 0.6667, 0.2637], ["H", 0.3333, 0.0, 0.2637], ["H", 0.1667, 0.1667, 0.2637], ["H", 0.3333, 0.5, 0.2637], ["H", 0.5, 0.8333, 0.2637], ["H", 0.5, 0.3333, 0.2637], ["H", 0.6667, 0.6667, 0.2637], ["H", 0.8333, 0.0, 0.2637], ["H", 0.6667, 0.1667, 0.2637], ["H", 0.8333, 0.5, 0.2637], ["H", 0.0, 0.8333, 0.2637], ["H", 0.0, 0.3333, 0.2637], ["Al", 0.5338, 0.843, 0.944], ["Ti", 0.8635, 0.5356, 0.9357], ["O", 0.8438, 0.709, 0.8653], ["O", 0.9508, 0.6459, 0.6953], ["Al", 0.1741, 0.0109, 0.9481], ["Ti", 0.1401, 0.7204, 0.716], ["O", 0.1679, 0.8637, 0.8639], ["O", 0.1107, 0.1054, 0.7395], ["O", 0.3826, 0.3786, 0.9144], ["Ti", 0.4663, 0.9496, 0.7351], ["O", 0.8604, 0.3332, 0.8061], ["Ti", 0.5171, 0.3357, 0.9336], ["O", 0.7083, 0.4235, 0.8474], ["O", 0.9855, 0.4849, 0.9619], ["O", 0.0402, 0.0075, 0.8604], ["O", 0.967, 0.8232, 0.7554], ["O", 0.6432, 0.865, 0.8528], ["O", 0.3743, 0.6674, 0.9633], ["Ti", 0.3312, 0.4486, 0.8791], ["O", 0.16, 0.4634, 0.8065], ["Al", 0.8764, 0.4844, 0.8267], ["O", 0.5173, 0.5285, 0.8672], ["O", 0.9759, 0.1716, 0.9147], ["O", 0.1389, 0.9097, 0.6997], ["O", 0.9393, 0.1407, 0.8268], ["O", 0.3758, 0.3621, 0.6984], ["O", 0.0553, 0.5912, 0.8396], ["O", 0.3436, 0.8485, 0.699], ["O", 0.9734, 0.9748, 0.6515], ["Al", 0.6888, 0.547, 0.8738], ["O", 0.1879, 0.3732, 0.6531], ["O", 0.1659, 0.2545, 0.7915], ["O", 0.9615, 0.4852, 0.6499], ["O", 0.4124, 0.4416, 0.7626], ["O", 0.6742, 0.5004, 0.694], ["Al", 0.2406, 0.6266, 0.8269], ["O", 0.6548, 0.3468, 0.9626], ["O", 0.4024, 0.1464, 0.853], ["O", 0.6803, 0.9986, 0.9191], ["O", 0.2022, 0.4602, 0.9122], ["Ti", 0.0199, 0.3319, 0.9323], ["O", 0.2669, 0.7967, 0.8137], ["O", 0.808, 0.8128, 0.6906], ["Al", 0.9984, 0.1844, 0.7352], ["O", 0.6908, 0.8594, 0.9636], ["O", 0.4558, 0.1541, 0.6968], ["Ti", 0.815, 0.6946, 0.7776], ["O", 0.0054, 0.5857, 0.7445], ["O", 0.4903, 0.7069, 0.9143], ["O", 0.8016, 0.3466, 0.705], ["O", 0.5157, 0.1808, 0.9101], ["Ti", 0.4895, 0.7831, 0.8781], ["Al", 0.9773, 0.8208, 0.6738], ["Al", 0.5451, 0.2772, 0.8326], ["O", 0.1679, 0.8594, 0.9638], ["O", 0.8185, 0.1268, 0.6519], ["Al", 0.7337, 0.1543, 0.7091], ["O", 0.6628, 0.0084, 0.8034], ["O", 0.3526, 0.173, 0.6503], ["O", 0.5209, 0.5024, 0.651], ["O", 0.4586, 0.9635, 0.6501], ["Ti", 0.6886, 0.1635, 0.9035], ["O", 0.4833, 0.4808, 0.963], ["O", 0.3245, 0.6218, 0.8618], ["Al", 0.7242, 0.1766, 0.7827], ["O", 0.0144, 0.0121, 0.9633], ["O", 0.1945, 0.0076, 0.9098], ["Ti", 0.3184, 0.9995, 0.6771], ["O", 0.4699, 0.3704, 0.8111], ["O", 0.3352, 0.1687, 0.9626], ["O", 0.1823, 0.5853, 0.7008], ["O", 0.431, 0.9149, 0.8856], ["O", 0.6001, 0.9733, 0.7], ["O", 0.4931, 0.8365, 0.7581], ["Ti", 0.3375, 0.0192, 0.8838], ["Al", 0.6391, 0.6486, 0.6803], ["O", 0.839, 0.6629, 0.6484], ["Ti", 0.1098, 0.1256, 0.8318], ["Al", 0.4813, 0.8256, 0.6741], ["Ti", 0.1528, 0.9764, 0.7612], ["O", 0.4808, 0.6596, 0.6936], ["O", 0.1788, 0.3633, 0.9637], ["Al", 0.7503, 0.0434, 0.8399], ["O", 0.7022, 0.7643, 0.7871], ["O", 0.8738, 0.1072, 0.7065], ["Al", 0.0074, 0.2906, 0.7993], ["O", 0.5913, 0.234, 0.7965], ["O", 0.1477, 0.8516, 0.6491], ["Ti", 0.5205, 0.3365, 0.7734], ["O", 0.7086, 0.5011, 0.7582], ["O", 0.4931, 0.9658, 0.9627], ["O", 0.2433, 0.3193, 0.8477], ["O", 0.6399, 0.1324, 0.7453], ["Ti", 0.9782, 0.8393, 0.8908], ["O", 0.1556, 0.3512, 0.7244], ["O", 0.6789, 0.4778, 0.9112], ["Ti", 0.2829, 0.5058, 0.684], ["Al", 0.82, 0.4949, 0.6676], ["Ti", 0.3272, 0.4351, 0.8016], ["Al", 0.825, 0.9829, 0.6734], ["Ti", 0.2892, 0.299, 0.7341], ["O", 0.6575, 0.3451, 0.6502], ["Al", 0.5662, 0.8124, 0.7929], ["O", 0.2574, 0.8845, 0.7485], ["O", 0.6497, 0.8366, 0.6513], ["O", 0.1323, 0.9754, 0.8029], ["Ti", 0.1098, 0.79, 0.8275], ["O", 0.3437, 0.6693, 0.651], ["O", 0.9056, 0.2049, 0.7656], ["Al", 0.5002, 0.3277, 0.675], ["O", 0.4154, 0.6447, 0.8066], ["O", 0.8997, 0.6479, 0.8075], ["O", 0.8789, 0.8862, 0.9144], ["O", 0.8693, 0.1654, 0.9634], ["Al", 0.8532, 0.0102, 0.9383], ["O", 0.7177, 0.1548, 0.8642], ["O", 0.3689, 0.1849, 0.7554], ["O", 0.9773, 0.6753, 0.912], ["Al", 0.3417, 0.5001, 0.942], ["O", 0.8387, 0.6474, 0.9637], ["O", 0.8471, 0.3383, 0.916], ["Ti", 0.8338, 0.5066, 0.726]]}, "definitions": "The barrier for holes is the channel's valence edge less the insulator's, and that for electrons is the insulator's conduction edge less the channel's. By our own rule, the glass's valence edge passes over one filled level for every 20 anions, which in oxides usually puts it 0.2 to 0.7 eV under the highest, and with nitrogen can put it further. Its conduction edge passes over up to as many empty levels that are spread over fewer than ten atoms.", "run_times": ["r²SCAN and HSE06 on the channel's crystal (8 atoms): 8 s on 16 vCPUs (Intel Xeon).", "melt, quench and vibrations of the glass with PET-MAD, 6 runs (110 atoms): 818 to 1,363 s each on 4 vCPUs (Intel Xeon).", "r²SCAN relaxation of the glass in the DFT code, 6 runs (110 atoms): 114 to 442 s each on 16 vCPUs (AMD EPYC, Intel Xeon).", "levels of the glass in the DFT code, once with HSE06 and twice with dielectric-dependent PBE0, 6 runs (110 atoms): 258 to 387 s each on 16 vCPUs (AMD EPYC, Intel Xeon).", "melt and quench of the insulator on the channel with PET-MAD, 10 runs (290 atoms): 735 to 1,549 s each on 16 vCPUs (AMD EPYC, Intel Xeon).", "r²SCAN relaxation of the stack in the DFT code, 10 runs (386 atoms): 196 to 386 s each on 16 vCPUs (AMD EPYC)."]}